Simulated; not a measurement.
{"formula": "V2CoSi", "space_group": "Ama2", "property": "Bader charges", "method": {"name": "r²SCAN, with Bader's analysis of the density", "program": "our DFT code", "known_error": "In our tests on over 100 crystals, our DFT code's and VASP's mean charges of an element differed by 0.01 e in the median, and by about 0.3 e at most, in perchlorates, where our DFT code's match a calculation with all the electrons."}, "notes": ["Sites are numbered by element in the order of the structure's list, and are given only where an element's atoms differ by 0.05 e or more.", "A Bader charge is not an oxidation state: in a salt it's usually smaller, and in an alloy it also counts how the atoms share the space.", "Our own script averages the atoms' charges, and gives any maximum of the density on a bond between two like atoms of a non-metal or metalloid to those atoms.", "Electrons between the atoms, as in an electride, count as an atom's unless the density has a maximum there.", "The remaining notes are on the crystal's structure and ground state.", "r²SCAN puts the magnetic metals Cr, Fe and Co too low in energy beside many of their compounds, so one that has been made can seem unstable, most of all where that element is among its competing phases.", "r²SCAN can give a metal moments that are too large, or that the real one lacks, and can choose the wrong order."], "structure": {"cell": {"a": 4.478, "b": 6.508, "c": 6.551}, "sites": [["V", "4a", 0, 0, 0], ["V", "4b", 0.25, 0.1139, 0.3712], ["Co", "4b", 0.25, 0.3689, 0.1208], ["Si", "4b", 0.25, 0.2403, 0.7421]], "relaxed_in": "r²SCAN", "starting_structure": "a guess, made by putting other elements into another crystal's structure, and relaxing or resizing it with learned potentials"}, "values": {"mean_charges_e": {"V": 0.72, "Co": -0.55, "Si": -0.89}, "charges_of_unlike_sites_e": {"V1": 0.64, "V2": 0.8}, "mean_basin_volumes_Å3": {"V": 10.1, "Co": 12.5, "Si": 15.0}}, "ground_state": {"method": "r²SCAN", "program": "our DFT code", "energy_above_hull_meV_per_atom": 85, "magnetic_order": "ferromagnetic"}, "run_times": {"this_property": ["Our DFT code, r²SCAN single point with Bader charges (8 atoms, 896 k-points, spin-polarised): 98 s on 16 vCPUs (Intel Xeon)."]}}